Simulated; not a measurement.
{"formula": "Rb3Ag2PuCl9", "space_group": "C2/m", "property": "refractive index and optical absorption", "method": {"name": "r²SCAN+rVV10 by independent particles, moved to HSE06's gap, without excitons, local fields, phonons or spin–orbit coupling", "program": "dft"}, "notes": ["The remaining notes are on the crystal's structure and ground state.", "A partly filled 5f shell has several states in r²SCAN, and a calculation can end in one that is up to 0.1 eV per atom above the lowest, with another gap and another ranking of the magnetic orders. An order of the 5f electrons can distort a crystal far more here than it really does: in our tests it strained a cubic one by 3.5%.", "r²SCAN puts the filled 5f levels of plutonium too high and the empty ones too low, so the real gap may be much wider than r²SCAN's, as it was by 1.5 to 2 eV in our tests of three dioxides.", "r²SCAN+rVV10 can choose the wrong magnetic order, or give one to a crystal that really has none."], "caution": "Some of these results are doubtful; see the notes after them.", "structure": {"cell": {"a": 12.505, "b": 7.504, "c": 9.245, "beta": 90.69}, "sites": [["Rb", "2a", 0, 0, 0], ["Rb", "4i", 0.3278, 0, 0.2774], ["Ag", "4i", 0.3317, 0, 0.8398], ["Pu", "2c", 0, 0, 0.5], ["Cl", "2b", 0, 0.5, 0], ["Cl", "4e", 0.25, 0.25, 0], ["Cl", "4i", 0.1946, 0, 0.6163], ["Cl", "8j", 0.0573, 0.2473, 0.3183]], "relaxed_in": "r²SCAN+rVV10", "starting_structure": "a calculated one from the Alexandria database"}, "values": {"refractive_index_at_589_nm": null, "onset_of_direct_absorption_at_1_per_μm_eV": null}, "ground_state": {"method": "r²SCAN+rVV10", "program": "dft", "energy_above_hull_meV_per_atom": 25, "magnetic_order": "antiferromagnetic"}, "notes_on_the_results": {"notes": ["The unshifted direct gap is under 0.15 eV. The dipoles grow as one over that gap, and a shift doesn't shrink them, so the absorption near the edge can be far too high. So none of the figures in these notes is given as a value.", "Optical spectrum by independent particles, in the DFT code with r²SCAN+rVV10, without excitons, local fields, phonons or spin–orbit coupling. Every transition is moved up by 0.50 eV, which makes the least direct gap 0.61 eV, as in HSE06. The band gap in HSE06 is 0.52 eV, and without phonons nothing is absorbed between the two.", "The transition across r²SCAN+rVV10's least direct gap is weak: its Kane energy 2|p|²/m is 0.05 eV, as a mean over polarisations. No transition at that point up to 3.0 eV higher has a mean Kane energy of 1 eV. But absorption is strong just above that gap, from transitions at other k-points, so this one doesn't describe the edge, which is given no Kane energy.", "Averaged over polarisations, absorption reaches 1 per μm (10⁴ cm⁻¹) at 0.61 eV, which is 0.09 eV above the band gap of 0.52 eV, and 10 per μm at 0.62 eV. At 589 nm (2.10 eV) it is 3.5 per μm.", "The polarisations' onsets lie close together: their spread, from where one reaches 1 per μm to where all do, is 0.01 eV.", "Up to 8 eV, the mean ε₂, smoothed by 0.1 eV, has 5 peaks, of which the lowest in energy and the most prominent are 21 at 0.7 eV, 1.1 at 2.5 eV, 0.92 at 4.8 eV and 2.1 at 5.7 eV.", "With the ions held, the mean permittivity is 10.32 in the static limit, for a long-wave index of 3.21 and a birefringence of 1.563. At 589 nm the mean refractive index is 1.57 (1.43 at 33° from c, 1.61 at 32° from a and 1.66 along b), with a birefringence of 0.226. That photon's energy lies above the direct gap, so the index there is the real part of a complex one, and can change fast with the wavelength. The mean index rises by 0.2473 from 656 to 486 nm, for an Abbe number of 2.3, which doesn't count, since the crystal absorbs at or near those wavelengths.", "Sunlight (AM1.5G) offers 66.1 mA/cm² above the band gap of 0.52 eV, of which a film 500 nm thick on a mirror, with no reflection at its front, absorbs 61.5 by direct transitions. With only the radiative loss of a perfect absorber with that gap, the film's efficiency would be 14.7%.", "The shift exceeds the gap that it corrects, so the strength of the absorption near the edge is uncertain. In a magnet one shift for all transitions is crude, and those within an ion's own shell, which colour many such crystals, are missing. With Pu, spin–orbit coupling could lower the edge by anything from almost nothing to about 1.2 eV, and no value from this spectrum is corrected for that. If p, d or f levels of Pu form a band edge, spin–orbit coupling mixes them, which can brighten a weak or forbidden transition, though not one that parity forbids. r²SCAN+rVV10 misplaces the f levels of Pu, so the transitions from or to them are unreliable.", "The remaining notes are on the crystal's structure and ground state.", "The crystal's relaxation began in space group P-3m1 with 15 atoms in the primitive cell, and didn't keep that symmetry.", "The ground state's moments on plutonium are the spins alone, without the orbital moments that spin–orbit coupling brings. The real moments on plutonium, and their order, may be quite different, or they may vanish.", "The ground state's band edges weren't searched for again with spin–orbit coupling, so its gap with that may be too wide."], "on_the_method": {"known_error": "Our tests don't cover a spectrum that fails its checks."}}, "run_times": {"this_property": ["HSE06 single point with band energies, 3 runs (30 atoms, 12 k-points, spin-polarised): from 32 min (bands at 7 k-points) to 50 min (bands at 9 k-points) on 32 vCPUs (Intel Xeon), summing to 2.2 h.", "PBEsol+U single point, 2 runs (30 atoms, 4 k-points, spin-polarised): 25 to 49 s each on 4 vCPUs (Intel Xeon).", "PBEsol+U single point (30 atoms, 4 k-points, spin-polarised): 69 s on 16 vCPUs (AMD EPYC).", "PBEsol+U search for the lowest filling of the orbitals (30 atoms, 4 k-points, spin-polarised, light settings): 4.7 min on 4 vCPUs (Intel Xeon).", "r²SCAN+rVV10 single point with independent-particle optics, 2 runs (30 atoms, 48 k-points, spin-polarised): 3.2 min (1 k-point for the optics, 63 empty bands) and 86 min (177 empty bands, k·p interpolation between the k-points) on 16 vCPUs (Intel Xeon).", "Together these used 94 vCPU-hours."]}}